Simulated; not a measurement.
{"formula": "P4ON6", "space_group": "Pc", "property": "relaxed structure and formation energy", "method": {"name": "r²SCAN", "program": "dft", "known_error": "On compounds other than oxides and halides in our tests, it missed measured formation enthalpies by 0.06 eV per atom and volumes by 1.6% on average. Its competing phases and elements may have used any of our builds. Put on one zero, their energies agreed within 0.13 meV per atom in nine of ten, but about one magnetic run in fifty ended in another state."}, "notes": ["A learned potential took the relaxation's first steps, and DFT finished it. No distortion of lower symmetry was looked for, except any that an order of spins or orbitals brings, so the crystal may be unstable against one.", "The hull is built from a list of measured and predicted phases of these elements, in the same method. Most of those were relaxed by a learned potential and then loosely by DFT, which in a few left the potential's cell as it was.", "A label such as P1 counts that element's sites, in the structure's order.", "The formation energy is relative to black P (measured enthalpies usually start from red P or else from white P, which lies higher), O₂ molecules and N₂ molecules.", "The relaxed crystal is itself among the listed phases, one from the Materials Project.", "The gap in r²SCAN is typically 20 to 30% too narrow, by our tests."], "structure": {"cell": {"a": 15.26, "b": 6.076, "c": 9.656, "beta": 107.78}, "sites": [["P", "2a", 0, 0.0374, 0], ["P", "2a", 0.0564, 0.2589, 0.3012], ["P", "2a", 0.1808, 0.2376, 0.178], ["P", "2a", 0.2388, 0.4491, 0.4811], ["P", "2a", 0.3276, 0.0538, 0.6676], ["P", "2a", 0.3896, 0.2476, 0.9713], ["P", "2a", 0.513, 0.2455, 0.8505], ["P", "2a", 0.5687, 0.4574, 0.1512], ["P", "2a", 0.6606, 0.0473, 0.3362], ["P", "2a", 0.7216, 0.2515, 0.6378], ["P", "2a", 0.8461, 0.2542, 0.5119], ["P", "2a", 0.9074, 0.4472, 0.8154], ["O", "2a", 0.3081, 0.4158, 0.9093], ["O", "2a", 0.5995, 0.2422, 0.2463], ["O", "2a", 0.9655, 0.2432, 0.8964], ["N", "2a", 0.0631, 0.1017, 0.4323], ["N", "2a", 0.0716, 0.1433, 0.1504], ["N", "2a", 0.1629, 0.3677, 0.3241], ["N", "2a", 0.1837, 0.3911, 0.0499], ["N", "2a", 0.2536, 0.0526, 0.2316], ["N", "2a", 0.2971, 0.2619, 0.5697], ["N", "2a", 0.3849, 0.1151, 0.1027], ["N", "2a", 0.4072, 0.1352, 0.8244], ["N", "2a", 0.4934, 0.3657, 0.998], ["N", "2a", 0.5082, 0.4035, 0.7223], ["N", "2a", 0.5957, 0.0833, 0.9056], ["N", "2a", 0.6512, 0.4456, 0.6079], ["N", "2a", 0.7169, 0.0612, 0.7438], ["N", "2a", 0.7359, 0.1641, 0.478], ["N", "2a", 0.831, 0.3402, 0.6707], ["N", "2a", 0.8508, 0.4488, 0.4089], ["N", "2a", 0.917, 0.0621, 0.5415], ["N", "2a", 0.9731, 0.4199, 0.2498]], "relaxed_in": "r²SCAN", "before_relaxation": {"source": "a calculated one from the Alexandria database", "space_group": "Pc", "cell": {"a": 15.358, "b": 6.123, "c": 9.733, "beta": 107.78}, "sites": [["P", "2a", 0, 0.0376, 0], ["P", "2a", 0.0565, 0.2578, 0.3011], ["P", "2a", 0.181, 0.239, 0.1777], ["P", "2a", 0.2387, 0.4481, 0.4817], ["P", "2a", 0.3279, 0.0536, 0.6672], ["P", "2a", 0.3902, 0.2464, 0.9716], ["P", "2a", 0.5133, 0.2468, 0.8496], ["P", "2a", 0.5693, 0.4576, 0.1509], ["P", "2a", 0.6619, 0.046, 0.3362], ["P", "2a", 0.722, 0.2508, 0.6374], ["P", "2a", 0.8466, 0.254, 0.5119], ["P", "2a", 0.9069, 0.4489, 0.8149], ["O", "2a", 0.3086, 0.4156, 0.9108], ["O", "2a", 0.6031, 0.2431, 0.2453], ["O", "2a", 0.9626, 0.2432, 0.8976], ["N", "2a", 0.0628, 0.097, 0.4299], ["N", "2a", 0.0719, 0.1447, 0.1498], ["N", "2a", 0.1632, 0.3666, 0.3245], ["N", "2a", 0.1831, 0.3939, 0.0501], ["N", "2a", 0.2545, 0.0558, 0.2307], ["N", "2a", 0.2963, 0.2608, 0.5698], ["N", "2a", 0.3862, 0.1112, 0.1018], ["N", "2a", 0.4072, 0.137, 0.8235], ["N", "2a", 0.4941, 0.3638, 0.9985], ["N", "2a", 0.5084, 0.4086, 0.7236], ["N", "2a", 0.5953, 0.0827, 0.9026], ["N", "2a", 0.6497, 0.4404, 0.6046], ["N", "2a", 0.7192, 0.0637, 0.7462], ["N", "2a", 0.7369, 0.1601, 0.4792], ["N", "2a", 0.8308, 0.3435, 0.6693], ["N", "2a", 0.8492, 0.4447, 0.4057], ["N", "2a", 0.9192, 0.066, 0.545], ["N", "2a", 0.9742, 0.4213, 0.2514]]}}, "values": {"formation_energy_eV_per_atom": -0.65, "energy_above_hull_meV_per_atom": 11, "cohesive_energy_eV_per_atom": 4.75, "band_gap_eV": 4.98, "gap_is_direct": false, "least_direct_gap_eV": 5.13, "density_g_per_cm3": 2.62, "volume_Å3_per_atom": 12.92, "magnetic_order": "none", "dimensions_of_bonding": 3, "is_polar": true, "nearest_neighbours_Å": {"P–N": 1.52, "P–O": 1.58}, "neighbours": {"P1, P4, P8, P9 and P12": "3 N at 1.53 to 1.68 Å and 1 O at 1.58 to 1.65 Å", "P2, P3, P5, P7, P10 and P11": "4 N at 1.55 to 1.71 Å", "P6": "3 N (1 at 1.52, 1 at 1.67 and 1 at 1.69 Å) and 1 O at 1.58 Å", "O1": "2 P at 1.58 and 1.65 Å (134° apart)", "O2 and O3": "2 P at 1.58 to 1.59 Å (162 to 163° apart)", "N1, N4, N5, N7, N10, N11, N12, N13, N16, N17 and N18": "2 P at 1.52 to 1.60 Å (134 to 149° apart)", "N2, N3, N8, N9, N14 and N15": "3 P at 1.65 to 1.71 Å", "N6": "2 P at 1.53 and 1.56 Å (162° apart)"}, "lowest_mixture_of_other_formulas": [{"formula": "P3N5", "space_group": "C2/c", "share_of_atoms": 0.727, "formation_energy_eV_per_atom": -0.421, "structure_is_from": "the Materials Project"}, {"formula": "PON", "space_group": "I2_12_12_1", "share_of_atoms": 0.273, "formation_energy_eV_per_atom": -1.284, "structure_is_from": "the Materials Project"}], "energy_above_that_mixture_meV_per_atom": 7}, "notes_on_the_results": {"notes": ["Through its 0 to 1 O and 3 to 4 N, each P shares an edge with 0 to 1 P, and corners with 4 to 5 P (P–N/O–P 127 to 163°).", "The crystal lies 11 meV per atom above another structure of this formula, one from the Materials Project in space group Pnnm. That structure has a formation energy of −0.661 eV per atom and 13.0 Å³ per atom, and is listed with 22 atoms in its primitive cell. On its own mesh of k-points, that structure's gap is 5.1 eV in r²SCAN. The Materials Project or the COD lists a sample in that space group.", "No moments survive from a start with parallel spins.", "The band gap is indirect, from a point near k = (0.5, 0.07, 0) to a point near k = (0.33, 0.4, 0.33). The least direct gap lies at a point near k = (0.62, 0.34, −0.29). Here k is in the reciprocal axes of the conventional cell."]}, "run_times": {"relaxation_and_ground_state": ["The learned potential PET-MAD, first guess at the structure, which DFT may not use (66 atoms): 65 s on 4 vCPUs (AMD EPYC).", "r²SCAN single point, 2 runs (66 atoms): 29 s (12 k-points, spin-polarised) and 33 s (50 k-points) on 16 vCPUs.", "r²SCAN relaxation (66 atoms, 12 k-points, 5 steps): 24 s on 16 vCPUs (Intel Xeon).", "r²SCAN single point with band energies, 3 runs (66 atoms, 12 k-points): from 19 s (bands at 22 k-points) to 36 s (bands at 41 k-points) on 16 vCPUs (AMD EPYC), summing to 87 s.", "Together these used 50 vCPU-minutes."]}}